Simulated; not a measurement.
{"formula": "NaMgH3", "space_group": "Pnma", "property": "spin–orbit splittings at the band edges", "method": {"name": "r²SCAN with spin–orbit coupling", "program": "dft", "known_error": "In our tests on 11 semiconductors with no atom heavier than tellurium, r²SCAN's split-off energies were typically 5% under the measured ones (in Carrier and Wei, arXiv:cond-mat/0403409), while its gaps are usually too narrow, and its spin splittings have had only one test against measurement (Sakano et al., arXiv:1205.3005)."}, "notes": ["The bands, and so the gap, were made self-consistent with spin–orbit coupling, with no atom moved.", "The crystal has an inversion, which with time reversal keeps every level twofold, so no band's spins are split.", "The remaining notes are on the crystal's structure and ground state.", "The gap in r²SCAN is typically 20 to 30% too narrow, by our tests."], "structure": {"cell": {"a": 5.414, "b": 7.604, "c": 5.333}, "sites": [["Na", "4c", 0.0317, 0.25, 0.494], ["Mg", "4a", 0, 0, 0], ["H", "4c", -0.0245, 0.25, 0.92], ["H", "8d", 0.2074, 0.5418, 0.7062]], "relaxed_in": "r²SCAN", "starting_structure": "a measured one, of the deuterated compound, from the Crystallography Open Database"}, "values": {"r²SCAN_gap_without_the_coupling_eV": 4.14, "r²SCAN_gap_with_the_coupling_eV": 4.14, "valence_top_at": "Γ", "conduction_bottom_at": "Γ", "valence_spin_splitting_meV": 0, "valence_spin_splitting_coefficient_α_eV_Å": 0, "conduction_spin_splitting_meV": 0, "conduction_spin_splitting_coefficient_α_eV_Å": 0}, "ground_state": {"method": "r²SCAN", "program": "dft", "energy_above_hull_meV_per_atom": 0, "magnetic_order": "none"}, "notes_on_the_results": {"notes": ["Without the coupling, neither edge is a threefold level that lies clear of the other bands, so no split-off energy is given."]}, "run_times": {"this_property": ["r²SCAN+SOC single point with band energies (20 atoms, 36 k-points, with a search for the band edges over many further k-points): 8 s on 16 vCPUs (AMD EPYC)."]}}